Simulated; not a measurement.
{"material": "amorphous SiO₂/largely crystalline HfO₂ with an oxide layer of 75% Ge and 25% Zr", "family": "dipole layers between amorphous silica and largely crystalline hafnia", "design": {"dopant": "Zr", "codopant": "Ge", "share": 75}, "added_cations_1e14_per_cm2": {"Ge": 5.44, "Zr": 1.81}, "method": "Learned potentials made this structure. NEP89 quenched the two films, and PET-MAD relaxed them, and then, with every mass set to 25 u, melted the middle of the stack at 5000 K, held it at 3200 K for 4.5 ps, cooled it to 1400 K in 9 ps and then to 100 K, and relaxed it. r²SCAN at 500 eV (PAW, Γ point, dipole correction) then relaxed it for up to 12 steps, towards 0.12 eV/Å. Atoms tagged 0 stayed where the potentials put them, and those tagged 2 moved as one body. The undoped stacks' and crystalline oxides' values were calculated beforehand in the DFT code, with the same PAW files. A threshold shift is the vacuum step of a blank, which is the same stack with a layer of HfO₂, less this stack's.", "check_against_measurements": "This method missed its check: for six elements, differences between mean shifts were 0.32 V off, where 0.25 was allowed and predicting no change gives 0.44. That supports a large change's direction, and not its size. The other quantities are unchecked. No measured shift was compared for Ge. No measured shift was compared for Zr.", "limits": "There is no silicon channel, gate metal or fixed charge, and the layer was put at the interface by hand. The potentials have no explicit long-range electrostatics. PET-MAD's energies favour large dipoles more than r²SCAN's do, so it probably exaggerates differences between layers. The slab's free faces can set its gap. The melt's height is fixed by an assumed volume for each oxide, which the added thickness mostly repeats.", "note": "This is one small glass. Its step scatters from glass to glass by 0.6 to 1.2 V, depending on the layer, so only the mean of many is a prediction. A state's shares are as the DFT code divides it among the atoms, and another division would give other shares.", "zero_of_the_shifts": "The blank only adds HfO₂ to HfO₂, which should shift nothing, yet its vacuum step lies 0.26 ± 0.05 V from that of the stack with no layer, for an unknown cause. So the zero of these shifts is unsure by about that much, and those from the blank were mostly more negative than the measured ones. This layer's mean shift is negative from the blank and positive from the stack with no layer, so the calculation doesn't show which way it moves a threshold.", "threshold_shift_of_all_cells_V": {"mean": -0.076, "standard_error": 0.07, "cells": 124, "mean_from_the_stack_with_no_layer": 0.179}, "r2SCAN": {"vacuum_step_hafnia_less_silica_eV": -1.217, "slab_gap_eV": 4.141, "highest_filled_state_shares": {"O": 0.95, "Si": 0.01, "Hf": 0.03, "Ge": 0.0, "Zr": 0.01}, "lowest_empty_state_shares": {"O": 0.59, "Si": 0.05, "Hf": 0.1, "Ge": 0.25, "Zr": 0.01}, "threshold_shift_V": -0.41, "largest_force_left_eV_per_angstrom": 0.1, "dopants": {"Ge": {"effective_coordination_number": 3.96, "oxygen_bond_angstrom": 1.751, "share_of_its_oxygens_on_Si": 0.4, "share_of_its_oxygens_on_Hf": 0.4}, "Zr": {"effective_coordination_number": 6.04, "oxygen_bond_angstrom": 2.123, "share_of_its_oxygens_on_Si": 0.31, "share_of_its_oxygens_on_Hf": 0.77}}, "Si_O_Si_bridges": 40, "oxygens_on_one_Si": 16, "O_O_bonds": 0}, "structure_from_the_learned_potentials": {"cell_angstrom": [10.5, 10.5, 29.0], "elements": "O O O Si O Si Si Si O O O O O O Si O Si Si O O O O O O Si O Si O O Si Si Si O Si O O O Si Si O O O O O O O O Si O O O Si O Si O O O O O O Si O Si O Si O Si O Si O Si O O O O O O O Hf O O O O O O Hf Hf Hf O Hf O Hf O O Hf O O O O O O O O O O Hf O O Hf O O O O Hf O Hf Hf O O O O Hf O Hf O O Hf O O O Hf Hf O O Hf Hf Hf Hf O Hf Hf O O Hf O O Ge O Ge O O O O O O O Zr O O O Ge O Zr Ge O O Ge Ge", "tags": "101000111111111001111000110001010101111100111011101011100000001001110000112112112122122211111222121211211222112211112222212112211111212222212221111111111111111111111111", "positions_angstrom": [[1.703, 7.02, 12.246], [4.009, 0.845, 5.672], [9.045, 2.532, 12.83], [4.506, 9.771, 5.787], [3.148, 3.468, 6.139], [2.521, 4.906, 6.736], [3.756, 4.833, 9.604], [8.314, 3.062, 8.779], [4.485, 0.34, 12.006], [9.185, 4.774, 14.059], [9.63, 0.504, 11.32], [6.005, 0.438, 16.461], [2.715, 3.859, 10.353], [8.42, 8.8, 12.464], [3.403, 2.234, 15.241], [4.399, 2.02, 8.032], [7.486, 9.611, 5.978], [5.494, 2.712, 8.964], [1.688, 2.413, 15.304], [8.391, 0.915, 20.171], [7.139, 0.21, 11.495], [7.993, 0.663, 5.837], [10.472, 0.589, 6.221], [8.596, 8.468, 5.564], [5.664, 0.37, 10.905], [6.84, 6.938, 11.241], [9.773, 7.464, 6.12], [3.448, 8.718, 5.076], [9.188, 4.302, 8.249], [0.556, 1.992, 16.428], [3.411, 1.947, 6.734], [7.982, 7.227, 12.465], [0.634, 7.739, 5.23], [9.464, 2.113, 11.315], [2.069, 1.305, 7.392], [8.984, 7.221, 17.247], [0.615, 5.328, 10.541], [8.484, 9.859, 11.255], [1.289, 3.965, 11.093], [6.835, 3.046, 8.15], [2.666, 6.396, 6.028], [0.243, 10.16, 8.617], [8.704, 9.074, 9.827], [5.182, 4.151, 9.56], [0.389, 2.665, 10.783], [9.349, 5.873, 6.047], [5.621, 9.792, 9.705], [0.407, 6.76, 11.276], [0.46, 7.931, 10.161], [8.902, 1.745, 8.115], [5.626, 1.819, 10.267], [9.834, 4.478, 6.76], [4.132, 6.146, 10.446], [6.41, 9.588, 15.683], [8.346, 2.839, 10.374], [1.863, 9.152, 6.916], [10.144, 7.732, 7.696], [6.03, 9.548, 5.205], [9.42, 3.087, 5.955], [0.948, 4.583, 6.909], [9.185, 1.55, 6.515], [3.348, 5.159, 8.093], [5.418, 7.184, 10.428], [7.209, 9.273, 7.541], [2.166, 7.961, 5.801], [3.899, 3.377, 14.223], [10.106, 8.717, 9.032], [7.44, 6.804, 13.943], [1.078, 0.036, 7.277], [4.611, 9.432, 7.384], [5.838, 8.989, 8.339], [5.655, 7.423, 8.727], [0.663, 0.959, 20.276], [5.922, 4.256, 20.378], [1.745, 4.368, 23.872], [10.044, 3.211, 16.015], [2.952, 4.118, 18.807], [4.184, 0.859, 23.922], [9.783, 0.812, 18.758], [5.879, 3.075, 18.157], [1.78, 2.621, 21.916], [5.865, 9.572, 18.55], [1.744, 0.868, 23.869], [6.996, 7.862, 23.873], [0.578, 9.686, 18.374], [5.621, 4.362, 22.399], [0.373, 4.364, 22.397], [8.29, 6.111, 23.497], [0.779, 4.451, 20.263], [7.144, 2.692, 19.769], [8.189, 7.626, 19.804], [2.223, 6.065, 19.791], [8.576, 9.808, 18.208], [4.186, 4.361, 23.923], [5.621, 0.86, 22.4], [9.434, 0.864, 23.925], [4.336, 6.0, 19.294], [1.782, 9.612, 21.915], [2.957, 8.008, 19.672], [9.437, 4.363, 23.922], [3.56, 0.758, 14.652], [0.467, 7.403, 20.246], [9.753, 2.616, 22.107], [1.532, 5.509, 15.334], [9.453, 6.596, 12.014], [8.288, 9.61, 23.498], [9.758, 9.616, 22.109], [4.505, 2.61, 22.109], [7.332, 9.511, 19.823], [0.886, 2.175, 18.0], [7.031, 6.113, 21.913], [9.756, 6.113, 22.103], [5.749, 7.917, 20.294], [4.651, 4.636, 17.699], [8.33, 4.937, 19.524], [0.524, 4.207, 14.387], [8.287, 2.613, 23.5], [4.506, 9.61, 22.107], [7.032, 9.607, 21.916], [6.996, 4.365, 23.869], [1.746, 7.861, 23.866], [4.596, 7.952, 18.3], [1.782, 6.109, 21.91], [9.627, 6.416, 19.078], [0.912, 8.139, 16.015], [4.506, 6.11, 22.106], [0.37, 0.866, 22.399], [3.488, 9.766, 17.938], [3.182, 1.189, 19.534], [8.054, 4.964, 16.633], [2.146, 9.853, 19.544], [1.872, 2.727, 19.753], [9.438, 7.861, 23.919], [5.873, 1.111, 20.03], [0.373, 7.862, 22.394], [5.624, 7.86, 22.4], [3.037, 6.11, 23.495], [3.036, 2.612, 23.498], [4.186, 7.86, 23.923], [6.628, 6.088, 19.857], [3.038, 9.609, 23.497], [7.03, 2.611, 21.916], [6.993, 0.861, 23.869], [7.24, 6.726, 16.023], [5.93, 9.744, 14.13], [7.509, 2.641, 15.157], [3.401, 7.395, 12.552], [3.265, 8.726, 13.696], [5.021, 4.724, 14.07], [6.402, 4.153, 13.084], [5.489, 5.173, 15.699], [3.885, 2.466, 16.753], [4.16, 5.984, 13.256], [3.417, 6.675, 17.024], [5.731, 8.205, 16.302], [0.998, 6.119, 18.073], [4.865, 0.884, 18.118], [7.975, 9.04, 15.612], [4.576, 8.189, 11.458], [8.47, 2.383, 18.059], [8.288, 3.297, 16.577], [10.235, 0.629, 16.351], [9.751, 9.046, 16.66], [1.739, 6.728, 16.554], [6.16, 6.302, 17.857], [1.427, 4.017, 12.694], [7.934, 3.59, 13.716], [4.327, 10.108, 13.583]]}, "structure_after_r2SCAN": {"cell_angstrom": [10.5, 10.5, 29.0], "elements": "O O O Si O Si Si Si O O O O O O Si O Si Si O O O O O O Si O Si O O Si Si Si O Si O O O Si Si O O O O O O O O Si O O O Si O Si O O O O O O Si O Si O Si O Si O Si O Si O O O O O O O Hf O O O O O O Hf Hf Hf O Hf O Hf O O Hf O O O O O O O O O O Hf O O Hf O O O O Hf O Hf Hf O O O O Hf O Hf O O Hf O O O Hf Hf O O Hf Hf Hf Hf O Hf Hf O O Hf O O Ge O Ge O O O O O O O Zr O O O Ge O Zr Ge O O Ge Ge", "tags": "101000111111111001111000110001010101111100111011101011100000001001110000112112112122122211111222121211211222112211112222212112211111212222212221111111111111111111111111", "positions_angstrom": [[1.758, 7.092, 12.275], [4.009, 0.845, 5.672], [9.029, 2.505, 12.783], [4.506, 9.771, 5.787], [3.148, 3.468, 6.139], [2.521, 4.906, 6.736], [3.815, 4.82, 9.582], [8.306, 3.067, 8.755], [4.537, 0.398, 11.968], [9.494, 4.86, 13.864], [9.675, 0.556, 11.216], [6.263, 0.682, 16.304], [2.803, 3.783, 10.286], [8.558, 8.856, 12.413], [3.683, 2.404, 15.174], [4.399, 2.02, 8.032], [7.486, 9.611, 5.978], [5.529, 2.718, 8.908], [1.995, 2.708, 15.255], [8.775, 1.202, 20.099], [7.182, 0.201, 11.442], [7.993, 0.663, 5.837], [10.472, 0.589, 6.221], [8.596, 8.468, 5.564], [5.71, 0.403, 10.865], [6.876, 7.009, 11.236], [9.773, 7.464, 6.12], [3.448, 8.718, 5.076], [9.188, 4.302, 8.249], [0.86, 2.297, 16.364], [3.411, 1.947, 6.734], [8.089, 7.294, 12.386], [0.634, 7.739, 5.23], [9.487, 2.162, 11.273], [2.069, 1.305, 7.392], [9.318, 7.536, 17.139], [0.804, 5.376, 10.522], [8.546, 9.898, 11.195], [1.405, 3.973, 11.066], [6.854, 3.034, 8.064], [2.666, 6.396, 6.028], [0.243, 10.16, 8.617], [8.737, 9.05, 9.8], [5.254, 4.177, 9.473], [0.409, 2.746, 10.779], [9.349, 5.873, 6.047], [5.631, 9.815, 9.682], [0.513, 6.802, 11.232], [0.573, 7.967, 10.115], [8.902, 1.745, 8.115], [5.704, 1.849, 10.218], [9.834, 4.478, 6.76], [4.195, 6.103, 10.467], [6.658, 9.821, 15.555], [8.353, 2.877, 10.346], [1.863, 9.152, 6.916], [10.144, 7.732, 7.696], [6.03, 9.548, 5.205], [9.42, 3.087, 5.955], [0.948, 4.583, 6.909], [9.185, 1.55, 6.515], [3.348, 5.159, 8.093], [5.44, 7.188, 10.425], [7.209, 9.273, 7.541], [2.166, 7.961, 5.801], [4.216, 3.492, 14.125], [10.142, 8.711, 9.023], [7.645, 6.911, 13.902], [1.078, 0.036, 7.277], [4.611, 9.432, 7.384], [5.838, 8.989, 8.339], [5.655, 7.423, 8.727], [1.049, 1.255, 20.18], [6.321, 4.566, 20.258], [2.172, 4.676, 23.773], [10.341, 3.506, 15.955], [3.325, 4.399, 18.7], [4.61, 1.167, 23.822], [10.144, 1.096, 18.68], [6.259, 3.328, 18.043], [2.207, 2.929, 21.816], [6.204, 9.866, 18.437], [2.17, 1.176, 23.769], [7.423, 8.17, 23.773], [0.901, 9.963, 18.289], [6.048, 4.67, 22.299], [0.8, 4.672, 22.297], [8.716, 6.419, 23.397], [1.184, 4.752, 20.173], [7.502, 2.962, 19.68], [8.57, 7.966, 19.695], [2.594, 6.37, 19.683], [8.898, 10.132, 18.086], [4.613, 4.669, 23.823], [6.048, 1.168, 22.3], [9.861, 1.172, 23.825], [4.687, 6.302, 19.206], [2.209, 9.92, 21.815], [3.328, 8.313, 19.597], [9.864, 4.671, 23.823], [3.717, 0.899, 14.628], [0.866, 7.72, 20.155], [10.18, 2.924, 22.007], [1.822, 5.845, 15.222], [9.516, 6.636, 11.863], [8.714, 9.919, 23.398], [10.184, 9.924, 22.009], [4.931, 2.919, 22.01], [7.675, 9.833, 19.712], [1.214, 2.482, 17.925], [7.458, 6.421, 21.814], [10.182, 6.421, 22.004], [6.144, 8.223, 20.195], [5.032, 4.902, 17.644], [8.735, 5.28, 19.394], [0.839, 4.466, 14.344], [8.713, 2.921, 23.4], [4.933, 9.918, 22.007], [7.459, 9.915, 21.816], [7.423, 4.673, 23.77], [2.172, 8.169, 23.767], [4.931, 8.243, 18.203], [2.209, 6.418, 21.811], [10.006, 6.764, 18.98], [1.206, 8.462, 15.912], [4.933, 6.418, 22.007], [0.797, 1.174, 22.3], [3.811, 10.049, 17.838], [3.55, 1.473, 19.437], [8.388, 5.26, 16.48], [2.488, 10.136, 19.441], [2.254, 3.018, 19.656], [9.864, 8.169, 23.82], [6.258, 1.383, 19.94], [0.8, 8.17, 22.295], [6.051, 8.168, 22.3], [3.464, 6.418, 23.395], [3.463, 2.92, 23.398], [4.613, 8.168, 23.824], [7.035, 6.402, 19.76], [3.464, 9.917, 23.397], [7.456, 2.919, 21.817], [7.42, 1.169, 23.77], [7.573, 7.015, 15.964], [6.074, 9.879, 14.032], [7.765, 2.881, 15.165], [3.465, 7.484, 12.571], [3.381, 8.827, 13.705], [5.262, 4.9, 14.042], [6.645, 4.369, 13.055], [5.706, 5.361, 15.668], [4.194, 2.633, 16.676], [4.3, 6.125, 13.284], [3.723, 7.027, 16.938], [6.027, 8.45, 16.232], [1.343, 6.434, 17.963], [5.191, 1.154, 18.006], [8.234, 9.298, 15.478], [4.573, 8.222, 11.393], [8.836, 2.694, 18.011], [8.575, 3.587, 16.531], [10.546, 0.935, 16.274], [10.038, 9.368, 16.524], [2.06, 7.062, 16.441], [6.514, 6.56, 17.772], [1.641, 4.04, 12.651], [8.161, 3.74, 13.665], [4.438, 10.216, 13.567]]}, "run_times": ["melt and quench of 2 cells with the learned potential PET-MAD, 64 runs (168 atoms): 2,061 to 5,232 s each on 4 vCPUs (AMD EPYC, Intel Xeon).", "r²SCAN relaxation, 128 runs (168 atoms): 105 to 713 s each on 16 vCPUs (AMD EPYC, Intel Xeon).", "HSE06 single point, 3 runs (168 atoms): 410 to 518 s each on 16 vCPUs (AMD EPYC)."]}